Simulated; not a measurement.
{"formula": "HoPaN2Se", "space_group": "I4mm", "property": "refractive index and optical absorption", "method": {"name": "r²SCAN by independent particles, moved to HSE06's gap, without excitons, local fields, phonons or spin–orbit coupling", "program": "our DFT code", "known_error": "We have no test with 4f electrons held in the core, and in our tests on 54 other crystals with direct gaps over 1.2 eV, it missed the refractive index measured below the gap by 3% on average."}, "notes": ["The onsets share the error of HSE06's gap. In our three tests on gaps that end in an empty f level, HSE06 without spin–orbit coupling lay 0 to 1.1 eV above the measured optical gap.", "The remaining notes are on the crystal's structure and ground state.", "Few compounds of Pa have been made, so a missing competing phase is likelier than usual.", "Ho is calculated as trivalent, with its 4f electrons held in the core, so their moment and levels are left out. Its PAW file is pslibrary's, regenerated with an added f projector that was set by agreement with VASP.", "The gap in r²SCAN is typically 20 to 30% too narrow, by our tests.", "With spin–orbit coupling a gap in r²SCAN is usually too narrow, so it needn't be nearer the real one than the gap without.", "The ground state's values with spin–orbit coupling are our DFT code's without it, plus the changes that VASP finds in r²SCAN, since our DFT code can't add it with our PAW files that hold 4f electrons in the core."], "caution": "Some of these results are doubtful; see the notes after them.", "structure": {"cell": {"a": 3.878, "c": 12.096}, "sites": [["Ho", "2a", 0, 0, 0], ["Pa", "2a", 0, 0, 0.3206], ["N", "4b", 0, 0.5, 0.4016], ["Se", "2a", 0, 0, 0.6571]], "relaxed_in": "r²SCAN", "starting_structure": "a calculated one from the Alexandria database"}, "values": {"refractive_index_at_long_wavelengths": 2.88, "electronic_permittivity": 8.27, "refractive_index_at_589_nm": 3.17, "refractive_index_at_589_nm_by_polarisation": {"across c": 3.29, "along c": 2.92}, "birefringence_at_long_wavelengths": 0.279, "birefringence_at_589_nm": 0.374, "abbe_number": null, "onset_of_direct_absorption_at_1_per_μm_eV": 2.66, "onset_above_band_gap_eV": 0.09, "onset_of_direct_absorption_at_10_per_μm_eV": 2.97, "direct_absorption_at_589_nm_per_μm": 0, "efficiency_of_an_ideal_solar_cell_0.5_μm_thick_by_direct_absorption_percent": 9.0}, "ground_state": {"method": "r²SCAN", "program": "our DFT code", "energy_above_hull_meV_per_atom": 0, "magnetic_order_without_4f_moments": "none"}, "notes_on_the_results": {"notes": ["Every transition is moved up by 0.60 eV, which makes the least direct gap 2.66 eV, as in HSE06. The band gap in HSE06 is 2.57 eV, and without phonons nothing is absorbed between the two.", "The transition across r²SCAN's least direct gap, at Γ, is weak: its Kane energy 2|p|²/m is 0.80 eV, as a mean over polarisations (1.2 across c and 0.00 along c). That is summed over the 2 transitions within about 0.03 eV of the lowest. The first transition at that point whose mean Kane energy is 1 eV or more lies 0.48 eV higher.", "Some polarisation reaches 1 per μm at 2.66 eV, and at 2.96 eV all of them do, a spread of 0.31 eV. By axis, it is first reached at 2.66 eV across c and 2.96 eV along c.", "Up to 10 eV, the mean ε₂, smoothed by 0.1 eV, has a peak of 13 at 3.8 eV.", "The mean index rises by 0.3478 from 656 to 486 nm, for an Abbe number of 6.2, which doesn't count, since the crystal absorbs at or near those wavelengths.", "Sunlight (AM1.5G) offers 5.4 mA/cm² above the band gap of 2.57 eV, of which a film 500 nm thick on a mirror, with no reflection at its front, absorbs 4.3 by direct transitions. With only the radiative loss of a perfect absorber with that gap, a film's efficiency would be 9.0%.", "If p, d or f levels of Pa form a band edge, spin–orbit coupling mixes them, which can brighten a weak or forbidden transition, though not one that parity forbids, and can shrink the spread between polarisations. The 4f electrons of Ho are held in the core, so every transition from or to them is missing, and the real crystal can absorb light below these onsets. r²SCAN misplaces the f levels of Pa, so the transitions from or to them are unreliable.", "Spin–orbit coupling, which is left out, narrows the least direct gap by an estimated 0.26 eV, and may move the onsets by as much.", "The remaining notes are on the crystal's structure and ground state.", "The ground state's band edges weren't searched for again with spin–orbit coupling, so its gap with that may be too wide."]}, "run_times": {"this_property": ["Our DFT code, HSE06 single point with band energies (5 atoms, 147 k-points, bands at 8 k-points): 68 s on 16 vCPUs (Intel Xeon).", "Our DFT code, r²SCAN single point with independent-particle optics (5 atoms, 200 k-points, 100-point k-mesh for the optics, 61 bands, k·p interpolation between the k-points): 29 s on 4 vCPUs (Intel Xeon).", "Our DFT code, r²SCAN single point with independent-particle optics (5 atoms, 200 k-points, 1 k-point for the optics, 26 empty bands): 12 s on 4 vCPUs (Intel Xeon).", "Together these used 21 vCPU-minutes."]}}